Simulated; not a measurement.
{"series": "Core levels of the products of the adsorption of the methylaluminium chlorides on Si(100)-(2×1), with one Cl on each dimer atom", "what_changes": "the number of Cl", "about": "These values are gathered from the members' own records, and the series may have further members that aren't given here. A pair of members is compared in the methods that have both. The methods disagree on it if two put it in opposite orders, each by more than any stated margin, and it's otherwise too close to tell if one is within that margin. Signs are counted likewise. A percentage is null where the mean size is within the margin. Agreement between methods doesn't show that they're right.", "quantities": [{"quantity": "Al 2p3/2 binding energy from the clean face's vacuum level, in eV", "methods_and_checks": ["Plane-wave PAW DFT in VASP 6.6.1, as the difference of total energies with and without a core hole, corrected on a surface for the hole's periodic images. Each functional takes the same structure, which r²SCAN+rVV10 in our DFT code relaxed, mostly from a learned potential's proposal. Each element's binding energies are tied to one measured line, so the functionals' agreement on their size shows little, and it's their changes between members that test them. The runs have a frozen core, and on our test molecules r²SCAN's 2p shifts of Al, Si, P and S were on average 6 to 7% larger than all-electron PySCF's, by up to 0.6 eV, and some metals' were off by as large a share or more. A small shift whose initial- and final-state parts nearly cancel can be off by a larger one. A member with unlike atoms of an element gives the sort that its note names. Unless the quantity names an element, that atom can be of another element from one member to the next, as the one that binds comes first. Outside metals each face has its own zero, its vacuum level, so a change of binding energy between faces includes that of their potentials, and spectra wouldn't show it as it stands. Members can differ in their site and coverage, and their own records have the known errors."], "members": [{"member": "AlMe3", "note": "2p3/2 of Al in C2H6Al, bonded to 2 C, and to Cl of the surface; its sort is unchecked against measurements", "r²SCAN": 79.32, "HSE06": 79.33, "PBEsol": 79.18}, {"member": "AlMe2Cl", "note": "2p3/2 of Al in CH3AlCl, bonded to C and Cl, and to Cl of the surface; its sort is unchecked against measurements", "r²SCAN": 80.3, "HSE06": 80.32, "PBEsol": 80.08}, {"member": "AlMeCl2", "note": "2p3/2 of Al in AlCl2, bonded to 2 Cl, and to Cl of the surface; its sort is unchecked against measurements", "r²SCAN": 81.09, "HSE06": 81.13, "PBEsol": 80.79}], "agreement": {"margin": 0.1, "all methods": {"on_each_member's_sign": {"agree": 3, "disagree": 0}, "on_each_pair's_order": {"agree": 3, "disagree": 0}}, "HSE06 against r²SCAN": {"on_each_member's_sign": {"agree": 3, "disagree": 0}, "on_each_pair's_order": {"agree": 3, "disagree": 0}, "mean_difference": 0.0233, "mean_absolute_difference_as_percent_of_the_mean_size": 0.0, "mean_absolute_difference_in_changes_between_members_as_percent_of_their_mean_size": 1.7}, "PBEsol against r²SCAN": {"on_each_member's_sign": {"agree": 3, "disagree": 0}, "on_each_pair's_order": {"agree": 3, "disagree": 0}, "mean_difference": -0.22, "mean_absolute_difference_as_percent_of_the_mean_size": 0.3, "mean_absolute_difference_in_changes_between_members_as_percent_of_their_mean_size": 9.0}}}, {"quantity": "shift of the named atom's line from the free molecule's, in eV", "methods_and_checks": ["Plane-wave PAW DFT in VASP 6.6.1, as the difference of total energies with and without a core hole, corrected on a surface for the hole's periodic images. Each functional takes the same structure, which r²SCAN+rVV10 in our DFT code relaxed, mostly from a learned potential's proposal. Each element's binding energies are tied to one measured line, so the functionals' agreement on their size shows little, and it's their changes between members that test them. The runs have a frozen core, and on our test molecules r²SCAN's 2p shifts of Al, Si, P and S were on average 6 to 7% larger than all-electron PySCF's, by up to 0.6 eV, and some metals' were off by as large a share or more. A small shift whose initial- and final-state parts nearly cancel can be off by a larger one. A member with unlike atoms of an element gives the sort that its note names. Unless the quantity names an element, that atom can be of another element from one member to the next, as the one that binds comes first. Outside metals each face has its own zero, its vacuum level, so a change of binding energy between faces includes that of their potentials, and spectra wouldn't show it as it stands. Members can differ in their site and coverage, and their own records have the known errors."], "members": [{"member": "AlMe3", "note": "2p3/2 of Al in C2H6Al, bonded to 2 C, and to Cl of the surface; counted from free AlMe3's Al bonded to 3 C; its sort is unchecked against measurements", "r²SCAN": -0.02, "HSE06": 0.03, "PBEsol": -0.14}, {"member": "AlMe2Cl", "note": "2p3/2 of Al in CH3AlCl, bonded to C and Cl, and to Cl of the surface; counted from free AlMe2Cl's Al bonded to 2 C and Cl; its sort is unchecked against measurements", "r²SCAN": -0.16, "HSE06": -0.12, "PBEsol": -0.29}, {"member": "AlMeCl2", "note": "2p3/2 of Al in AlCl2, bonded to 2 Cl, and to Cl of the surface; counted from free AlMeCl2's Al bonded to C and 2 Cl; its sort is unchecked against measurements", "r²SCAN": -0.45, "HSE06": -0.41, "PBEsol": -0.6}], "agreement": {"margin": 0.1, "all methods": {"on_each_member's_sign": {"agree": 2, "disagree": 0, "too_close_to_tell": 1}, "on_each_pair's_order": {"agree": 3, "disagree": 0}}, "HSE06 against r²SCAN": {"on_each_member's_sign": {"agree": 2, "disagree": 0, "too_close_to_tell": 1}, "on_each_pair's_order": {"agree": 3, "disagree": 0}, "mean_difference": 0.0433, "mean_absolute_difference_as_percent_of_the_mean_size": 20.6, "mean_absolute_difference_in_changes_between_members_as_percent_of_their_mean_size": 2.3}, "PBEsol against r²SCAN": {"on_each_member's_sign": {"agree": 2, "disagree": 0, "too_close_to_tell": 1}, "on_each_pair's_order": {"agree": 3, "disagree": 0}, "mean_difference": -0.133, "mean_absolute_difference_as_percent_of_the_mean_size": 63.5, "mean_absolute_difference_in_changes_between_members_as_percent_of_their_mean_size": 7.0}}}, {"quantity": "C 1s binding energy from the clean face's vacuum level, in eV", "methods_and_checks": ["Plane-wave PAW DFT in VASP 6.6.1, as the difference of total energies with and without a core hole, corrected on a surface for the hole's periodic images. Each functional takes the same structure, which r²SCAN+rVV10 in our DFT code relaxed, mostly from a learned potential's proposal. Each element's binding energies are tied to one measured line, so the functionals' agreement on their size shows little, and it's their changes between members that test them. The runs have a frozen core, and on our test molecules r²SCAN's 2p shifts of Al, Si, P and S were on average 6 to 7% larger than all-electron PySCF's, by up to 0.6 eV, and some metals' were off by as large a share or more. A small shift whose initial- and final-state parts nearly cancel can be off by a larger one. A member with unlike atoms of an element gives the sort that its note names. Unless the quantity names an element, that atom can be of another element from one member to the next, as the one that binds comes first. Outside metals each face has its own zero, its vacuum level, so a change of binding energy between faces includes that of their potentials, and spectra wouldn't show it as it stands. Members can differ in their site and coverage, and their own records have the known errors."], "members": [{"member": "AlMe3", "note": "1s of C in CH3, bonded to 3 H, and to Si of the surface; its sort is unchecked against measurements", "r²SCAN": 289.4, "HSE06": 289.46, "PBEsol": 289.36}, {"member": "AlMe2Cl", "note": "1s of C in CH3, bonded to 3 H, and to Si of the surface; its sort is unchecked against measurements", "r²SCAN": 289.44, "HSE06": 289.5, "PBEsol": 289.4}, {"member": "AlMeCl2", "note": "1s of C in CH3, bonded to 3 H, and to Si of the surface; its sort is unchecked against measurements", "r²SCAN": 289.64, "HSE06": 289.7, "PBEsol": 289.59}], "agreement": {"margin": 0.1, "all methods": {"on_each_member's_sign": {"agree": 3, "disagree": 0}, "on_each_pair's_order": {"agree": 2, "disagree": 0, "too_close_to_tell": 1}}, "HSE06 against r²SCAN": {"on_each_member's_sign": {"agree": 3, "disagree": 0}, "on_each_pair's_order": {"agree": 2, "disagree": 0, "too_close_to_tell": 1}, "mean_difference": 0.06, "mean_absolute_difference_as_percent_of_the_mean_size": 0.0, "mean_absolute_difference_in_changes_between_members_as_percent_of_their_mean_size": 0.0}, "PBEsol against r²SCAN": {"on_each_member's_sign": {"agree": 3, "disagree": 0}, "on_each_pair's_order": {"agree": 2, "disagree": 0, "too_close_to_tell": 1}, "mean_difference": -0.0433, "mean_absolute_difference_as_percent_of_the_mean_size": 0.0, "mean_absolute_difference_in_changes_between_members_as_percent_of_their_mean_size": 4.2}}}, {"quantity": "shift from the substrate's own line, of a surface atom that the species has changed, in eV", "methods_and_checks": ["Plane-wave PAW DFT in VASP 6.6.1, as the difference of total energies with and without a core hole, corrected on a surface for the hole's periodic images. Each functional takes the same structure, which r²SCAN+rVV10 in our DFT code relaxed, mostly from a learned potential's proposal. Each element's binding energies are tied to one measured line, so the functionals' agreement on their size shows little, and it's their changes between members that test them. The runs have a frozen core, and on our test molecules r²SCAN's 2p shifts of Al, Si, P and S were on average 6 to 7% larger than all-electron PySCF's, by up to 0.6 eV, and some metals' were off by as large a share or more. A small shift whose initial- and final-state parts nearly cancel can be off by a larger one. A member with unlike atoms of an element gives the sort that its note names. Unless the quantity names an element, that atom can be of another element from one member to the next, as the one that binds comes first. Outside metals each face has its own zero, its vacuum level, so a change of binding energy between faces includes that of their potentials, and spectra wouldn't show it as it stands. Members can differ in their site and coverage, and their own records have the known errors."], "members": [{"member": "AlMe3", "note": "2p3/2 of surface Si bonded to 3 Si, and to C of the species; its sort is unchecked against measurements", "r²SCAN": 0.21, "HSE06": 0.2, "PBEsol": 0.17}, {"member": "AlMe2Cl", "note": "2p3/2 of surface Si bonded to 3 Si, and to C of the species; its sort is unchecked against measurements", "r²SCAN": 0.22, "HSE06": 0.21, "PBEsol": 0.18}, {"member": "AlMeCl2", "note": "2p3/2 of surface Si bonded to 3 Si, and to C of the species; its sort is unchecked against measurements", "r²SCAN": 0.29, "HSE06": 0.28, "PBEsol": 0.25}], "agreement": {"margin": 0.1, "all methods": {"on_each_member's_sign": {"agree": 3, "disagree": 0}, "on_each_pair's_order": {"agree": 0, "disagree": 0, "too_close_to_tell": 3}}, "HSE06 against r²SCAN": {"on_each_member's_sign": {"agree": 3, "disagree": 0}, "on_each_pair's_order": {"agree": 0, "disagree": 0, "too_close_to_tell": 3}, "mean_difference": -0.01, "mean_absolute_difference_as_percent_of_the_mean_size": 4.2, "mean_absolute_difference_in_changes_between_members_as_percent_of_their_mean_size": null}, "PBEsol against r²SCAN": {"on_each_member's_sign": {"agree": 3, "disagree": 0}, "on_each_pair's_order": {"agree": 0, "disagree": 0, "too_close_to_tell": 3}, "mean_difference": -0.04, "mean_absolute_difference_as_percent_of_the_mean_size": 16.7, "mean_absolute_difference_in_changes_between_members_as_percent_of_their_mean_size": null}}}, {"quantity": "Cl 2p3/2 binding energy from the clean face's vacuum level, in eV", "methods_and_checks": ["Plane-wave PAW DFT in VASP 6.6.1, as the difference of total energies with and without a core hole, corrected on a surface for the hole's periodic images. Each functional takes the same structure, which r²SCAN+rVV10 in our DFT code relaxed, mostly from a learned potential's proposal. Each element's binding energies are tied to one measured line, so the functionals' agreement on their size shows little, and it's their changes between members that test them. The runs have a frozen core, and on our test molecules r²SCAN's 2p shifts of Al, Si, P and S were on average 6 to 7% larger than all-electron PySCF's, by up to 0.6 eV, and some metals' were off by as large a share or more. A small shift whose initial- and final-state parts nearly cancel can be off by a larger one. A member with unlike atoms of an element gives the sort that its note names. Unless the quantity names an element, that atom can be of another element from one member to the next, as the one that binds comes first. Outside metals each face has its own zero, its vacuum level, so a change of binding energy between faces includes that of their potentials, and spectra wouldn't show it as it stands. Members can differ in their site and coverage, and their own records have the known errors."], "members": [{"member": "AlMe2Cl", "note": "2p3/2 of Cl in CH3AlCl, bonded to Al; its sort is unchecked against measurements", "r²SCAN": 204.71, "HSE06": 204.72, "PBEsol": 204.68}, {"member": "AlMeCl2", "note": "2p3/2 of Cl in AlCl2, bonded to Al; its sort is unchecked against measurements", "r²SCAN": 204.94, "HSE06": 204.96, "PBEsol": 204.91}], "agreement": {"margin": 0.1, "all methods": {"on_each_member's_sign": {"agree": 2, "disagree": 0}, "on_each_pair's_order": {"agree": 1, "disagree": 0}}, "HSE06 against r²SCAN": {"on_each_member's_sign": {"agree": 2, "disagree": 0}, "on_each_pair's_order": {"agree": 1, "disagree": 0}, "mean_difference": 0.015, "mean_absolute_difference_as_percent_of_the_mean_size": 0.0, "mean_absolute_difference_in_changes_between_members_as_percent_of_their_mean_size": 4.3}, "PBEsol against r²SCAN": {"on_each_member's_sign": {"agree": 2, "disagree": 0}, "on_each_pair's_order": {"agree": 1, "disagree": 0}, "mean_difference": -0.03, "mean_absolute_difference_as_percent_of_the_mean_size": 0.0, "mean_absolute_difference_in_changes_between_members_as_percent_of_their_mean_size": 0.0}}}]}